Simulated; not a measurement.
{"formula": "Mg3V2O8", "space_group": "Cmce", "property": "relaxed structure and formation energy", "method": {"name": "r²SCAN", "program": "dft", "known_error": "On oxides and halides in our tests, it missed measured formation enthalpies by 0.07 eV per atom and volumes by 1% on average. Its competing phases and elements may have used one too. Put on one zero, their energies agreed within 0.13 meV per atom in nine of ten, but about one magnetic run in fifty ended in another state."}, "notes": ["A learned potential took the relaxation's first steps, and DFT finished it. No distortion of lower symmetry was looked for, except any that an order of spins or orbitals brings, so the crystal may be unstable against one.", "The hull is built from a list of measured and predicted phases of these elements, in the same method. Most of those were relaxed by a learned potential and then loosely by DFT, which in a few left the potential's cell as it was.", "In our tests the cohesive energies of 22 transition metals missed by 0.4 eV per atom on average, and a compound carries its elements' errors in proportion.", "A label such as Mg1 counts that element's sites, in the structure's order.", "The formation energy is relative to hcp Mg, bcc V and O₂ molecules.", "In our tests on thirteen oxides of pentavalent V, the gap in r²SCAN was from 13% narrower than the measured one to 30% wider, and more often wider."], "structure": {"cell": {"a": 6.032, "b": 11.436, "c": 8.292}, "sites": [["Mg", "4a", 0, 0, 0], ["Mg", "8e", 0.25, 0.1357, 0.25], ["V", "8f", 0, 0.1203, 0.6197], ["O", "8f", 0, 0.0024, 0.2458], ["O", "8f", 0, 0.2482, 0.7262], ["O", "16g", 0.2285, 0.1176, 0.501]], "relaxed_in": "r²SCAN", "before_relaxation": {"source": "a calculated one from the Materials Project", "space_group": "Cmce", "cell": {"a": 6.036, "b": 11.461, "c": 8.293}, "sites": [["Mg", "4a", 0, 0, 0], ["Mg", "8e", 0.25, 0.1362, 0.25], ["V", "8f", 0, 0.1203, 0.6198], ["O", "8f", 0, 0.0026, 0.246], ["O", "8f", 0, 0.2484, 0.7271], ["O", "16g", 0.23, 0.1177, 0.5005]]}}, "values": {"formation_energy_eV_per_atom": -2.839, "energy_above_hull_meV_per_atom": 0, "cohesive_energy_eV_per_atom": 5.7, "band_gap_eV": 3.72, "gap_is_direct": true, "least_direct_gap_eV": 3.72, "density_g_per_cm3": 3.52, "volume_Å3_per_atom": 11.0, "magnetic_order": "none", "dimensions_of_bonding": 3, "is_polar": false, "nearest_neighbours_Å": {"V–O": 1.69, "Mg–O": 2.02}, "neighbours": {"Mg1": "6 O (2 at 2.04 and 4 at 2.12 Å) [MgO₆ octahedron, angles 79 to 101°]", "Mg2": "6 O (2 at 2.02, 2 at 2.10 and 2 at 2.14 Å) [MgO₆ octahedron, angles 84 to 98°]", "V": "4 O (2 at 1.69, 1 at 1.71 and 1 at 1.79 Å) [VO₄ tetrahedron]", "O1": "1 V at 1.79 Å and 3 Mg (1 at 2.04 and 2 at 2.14 Å)", "O2": "1 V at 1.71 Å and 2 Mg at 2.02 Å", "O3": "1 V at 1.69 Å and 2 Mg at 2.10 and 2.12 Å"}, "shortest_distances_of_other_pairs_Å": {"Mg–Mg": 3.0, "Mg–V": 3.35, "V–V": 3.39}, "lowest_mixture_of_other_formulas": [{"formula": "Mg2V2O7", "space_group": "P2_1/c", "share_of_atoms": 0.846, "formation_energy_eV_per_atom": -2.782, "structure_is_from": "the Materials Project"}, {"formula": "MgO", "space_group": "Fm-3m", "share_of_atoms": 0.154, "formation_energy_eV_per_atom": -2.973, "structure_is_from": "the Materials Project"}], "energy_above_that_mixture_meV_per_atom": -28}, "measured": ["Measured: density 3.473 g/cm³ (orthorhombic, calculated crystallographic density).", "Measured: density 3.473 g/cm³ (orthorhombic, calculated from X-ray cell).", "Measured: optical gap 3.85 eV (fundamental absorption boundary, optical absorption)."], "notes_on_the_results": {"notes": ["Through its 6 O, each Mg shares edges with 4 Mg, and corners with 6 V. Through its 4 O, V shares corners with 9 Mg.", "An estimate puts this formula's other structure higher. It rests on a stored DFT result in the DFT code's r²SCAN+rVV10, shifted by a fit to the scale of the DFT code's r²SCAN. Only the shift depends on a structure that a learned potential relaxed. The nearest is in space group R-3m, and is estimated to lie about 15 meV per atom higher.", "The relaxed crystal is itself among the listed phases, one from the Materials Project, and the Materials Project or the COD lists a sample in its space group.", "No moments survive from a start with parallel spins.", "The band gap is direct, at the zone-boundary point k = (0, 1, 0). The conduction bands are as low at a point near k = (0.17, 1, 0), to within 0.01 eV. Here k is in the reciprocal axes of the conventional cell."]}, "run_times": {"relaxation_and_ground_state": ["r²SCAN single point (26 atoms, 45 k-points, spin-polarised): 12 s on 4 vCPUs (AMD EPYC).", "r²SCAN single point (26 atoms, 144 k-points): 5 s on 16 vCPUs (AMD EPYC).", "r²SCAN relaxation (26 atoms, 45 k-points, 6 steps): 5 s on 16 vCPUs (AMD EPYC).", "r²SCAN single point with band energies (26 atoms, 45 k-points, bands at 45 k-points): 5 s on 16 vCPUs (AMD EPYC).", "r²SCAN single point with band energies (26 atoms, 45 k-points, bands at 12 k-points): 16 s on 4 vCPUs (Intel Xeon).", "Together these used 5.9 vCPU-minutes."]}}